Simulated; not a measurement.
{"formula": "NaAl11O17", "space_group": "P6_3/mmc", "property": "relaxed structure and ground state", "method": {"name": "RPBE", "program": "dft", "in_general": "The crystal is relaxed with density functional theory in a plane-wave PAW code, using RPBE, a GGA functional, with spin. DFT starts from a learned potential's guess (PET-MAD or PET-OMat) where that lies near the starting structure, and from the starting structure too where the guess goes far. A few collinear magnetic orders are tried wherever a moment survives, and the relaxation keeps the starting symmetry unless such an order lowers it. All this is at 0 K, for perfectly ordered crystals, without zero-point energy, spin–orbit coupling, a Hubbard U or long-range dispersion forces.", "caveats": ["Real β-alumina has extra Na and O, disordered in its conducting planes. This is the ideal NaAl₁₁O₁₇."]}, "structure": {"cell": {"a": 5.693, "c": 22.967}, "sites": [["Na", "2c", "1/3", "2/3", 0.25], ["Al", "2a", 0, 0, 0], ["Al", "4f", "1/3", "2/3", 0.5246], ["Al", "4f", "1/3", "2/3", 0.6756], ["Al", "12k", 0.1676, 0.3352, 0.1069], ["O", "2d", "1/3", "2/3", 0.75], ["O", "4e", 0, 0, 0.1412], ["O", "4f", "1/3", "2/3", 0.0557], ["O", "12k", 0.1575, 0.315, 0.5497], ["O", "12k", 0.4966, 0.9932, 0.1463]], "relaxed_in": "RPBE", "starting_structure": "a calculated one from the Materials Project", "before_relaxation": {"space_group": "P6_3/mmc", "cell": {"a": 5.591, "c": 22.546}, "sites": [["Na", "2c", "1/3", "2/3", 0.25], ["Al", "2a", 0, 0, 0], ["Al", "4f", "1/3", "2/3", 0.525], ["Al", "4f", "1/3", "2/3", 0.6754], ["Al", "12k", 0.1675, 0.335, 0.1068], ["O", "2d", "1/3", "2/3", 0.75], ["O", "4e", 0, 0, 0.1415], ["O", "4f", "1/3", "2/3", 0.0554], ["O", "12k", 0.1571, 0.3142, 0.5499], ["O", "12k", 0.4968, 0.9936, 0.1459]]}}, "values": {"volume_Å3_per_atom": 11.11, "density_g_per_cm3": 3.05, "formation_energy_eV_per_atom": -2.75, "band_gap_eV": 4.46, "least_direct_gap_eV": 4.46, "magnetic_order": "none"}, "notes_on_the_results": {"notes": ["Relaxed NaAl₁₁O₁₇: space group P6_3/mmc, 58 atoms in the primitive cell, 11.11 Å³ per atom, 3.05 g/cm³", "Neighbours: Na has 9 O (6 at 2.87 and 3 at 3.29 Å). Al1 and Al4 have 6 O at 1.83 to 2.07 Å [AlO₆ octahedron, uneven bonds, angles 81 to 101°]. Al2 has 4 O (3 at 1.83 and 1 at 1.84 Å) [AlO₄ tetrahedron]. Al3 has 4 O (1 at 1.71 and 3 at 1.81 Å) [AlO₄ tetrahedron]. O1 has 2 Al at 1.71 Å (180° apart) and 3 Na at 3.29 Å. O2 has 3 Al at 1.83 Å. O3 and O4 have 4 Al at 1.83 to 2.07 Å. O5 has 3 Al (1 at 1.81 and 2 at 1.86 Å) and 1 Na at 2.87 Å. The shortest Al–Al distance is 2.83 Å and Na–Al 3.67 Å.", "Formation energy: −2.750 eV per atom, from bcc Na (space group Im-3m), fcc Al (space group Fm-3m) and O₂ molecules.", "Magnetism: no moments survive from a start with parallel spins.", "Band gap (RPBE): 4.46 eV, direct, at Γ."]}, "run_times": {"this_calculation": ["The learned potential PET-MAD, first guess at the structure, which DFT may not use (58 atoms): 25 s on 4 vCPUs (AMD EPYC).", "RPBE single point (58 atoms, 16 k-points, spin-polarised): 28 s on 4 vCPUs (Intel Xeon).", "RPBE relaxation, 2 runs (58 atoms): 9 s (98 k-points, 2 steps) and 11 s (16 k-points, 7 steps) on 16 vCPUs.", "RPBE single point with band energies (58 atoms, 16 k-points, bands at 24 k-points): 21 s on 16 vCPUs (Intel Xeon).", "RPBE single point with band energies (58 atoms, 16 k-points, bands at 3 k-points): 21 s on 4 vCPUs (Intel Xeon).", "Together these used 16 vCPU-minutes."]}}